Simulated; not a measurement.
{"formula": "GeSi", "space_group": "F-43m", "property": "a dopant's or impurity's charge states, levels and formation energy", "of": {"defect": "K on Si's site"}, "series": ["Guests on Si's site in GeSi (F-43m)", "K on Si's site in different crystals"], "results": {"r²SCAN": {"method": {"name": "r²SCAN supercell at one k-point, searched from several starting structures in PBEsol, corrected for its size, and set against HSE06's band edges, with the energies of the states that are stable or nearly so from a larger supercell of 128 atoms at four k-points", "program": "VASP 6.6.1 for the supercells and the alignment of the band edges, and our DFT code for the host's permittivities, gap in HSE06 and competing phases, with our own scripts for the search, the relaxations and the size correction", "known_error": "As it's run here, against 16 measured levels of s and p elements on a site (12 in Si or Ge), this method was 0.09 eV off on average, or 7% of the gap (34% at worst), where guessing mid-gap is 31% off. That passed our mark. It gave no value for 2 more. The tests of the method as it's run here weren't blind: the calculation, and our rules for which values count, were refined after results on those cases had been seen, though nothing was fitted to them. Formation energies were checked only for 8 interstitial 3d metals in Si, and were 0.43 eV (16%) from measured ones on average, and mostly too low.", "formation_energies": "They are VASP's, all raised by 0.02 eV, which is our DFT code's difference from it on single points at a charge of 0, each with its own elements. That is because VASP's PAW files here are lighter."}, "values": {"host_band_gap_in_HSE06_eV": 1.09, "stable_charges": [1, 0, -1], "further_charges_may_be_stable": true, "transition_levels": [{"charges": "+1/0", "above_valence_band_eV": 0.4, "below_conduction_band_eV": 0.69}, {"charges": "0/-1", "above_valence_band_eV": 0.76, "below_conduction_band_eV": 0.34}], "formation_energy_with_fermi_level_at_valence_band_top_eV": {"+1": 4.11, "0": 4.51, "-1": 5.26}, "formation_energy_with_fermi_level_in_mid_gap_eV": 4.51, "growth_for_these_energies": {"favours_the_defect": "most", "chemical_potentials_from_elements_at_0_K_eV": {"K": -0.58, "Si": 0.0}, "in_equilibrium_with": ["the phases into which the crystal would decompose, in its place", "elemental Ge", "elemental Si", "solid KGe from the Materials Project"]}, "unpaired_electrons": {"+1": 0, "0": 1, "-1": 0}, "capture_of_a_carrier": {"check_of_the_relaxation_energy": {"method": "r²SCAN in VASP, on its own structures, corrected for each cell's size", "in_the_first_supercell_at_one_k_point_eV": 0.09, "in_128_atoms_with_four_k_points_eV": 0.06}, "charge_before": 1, "captures": "electron", "zero_phonon_line_eV": 0.69, "relaxation_energy_eV": 0.09, "mean_phonon_energy_meV": 32, "huang_rhys_factor": 2.9, "classical_barrier_to_nonradiative_capture_eV": 0.97, "emission_peak_if_radiative_eV": 0.6, "emission_width_at_300_K_eV": 0.17}}, "bader_charges": {"method": "Bader's partition of r²SCAN's density in our DFT code, on VASP's structures and spins, in units of e. They are usually much smaller than formal charges.", "by_the_cell's_charge": {"+1": {"guest": 0.68, "atom_that_it_replaces": 0.34, "nearest_neighbours": [{"element": "Ge", "count": 4, "mean_charge": -0.42, "in_the_perfect_crystal": -0.34}, {"element": "Si", "count": 4, "mean_charge": 0.29, "in_the_perfect_crystal": 0.34}]}, "0": {"guest": 0.67, "atom_that_it_replaces": 0.34, "nearest_neighbours": [{"element": "Ge", "count": 4, "mean_charge": -0.42, "in_the_perfect_crystal": -0.34}, {"element": "Si", "count": 4, "mean_charge": 0.27, "in_the_perfect_crystal": 0.34}]}, "−1": {"guest": 0.66, "atom_that_it_replaces": 0.34, "nearest_neighbours": [{"element": "Ge", "count": 6, "mean_charge": -0.43, "in_the_perfect_crystal": -0.34}, {"element": "Si", "count": 4, "mean_charge": 0.26, "in_the_perfect_crystal": 0.34}]}, "−2": {"guest": 0.68, "atom_that_it_replaces": 0.34, "nearest_neighbours": [{"element": "Ge", "count": 6, "mean_charge": -0.4, "in_the_perfect_crystal": -0.34}, {"element": "Si", "count": 4, "mean_charge": 0.22, "in_the_perfect_crystal": 0.34}]}}}, "second_code": {"method": "Our DFT code repeated the stable states in r²SCAN as single points on VASP's structures and spins, with its own PAW files and its own energies of the elements. It then searched each for a lower electronic state, with the spin free and the atoms held. The structures, the band edges, any change in a larger supercell and any hydrogen-like estimate are taken from the first calculation, so those aren't checked.", "levels_above_valence_band": {"(+1/0)": {"VASP_eV": 0.4, "dft_eV": 0.4, "difference_as_percent_of_the_gap": -0.4}, "(0/−1)": {"VASP_eV": 0.76, "dft_eV": 0.75, "difference_as_percent_of_the_gap": -0.7}}, "formation_energy_from_the_elements_in_mid_gap": {"VASP_eV": 3.91, "dft_eV": 3.93, "difference_as_percent": 0.4}, "search_by_charge": {"+1": "It found no state more than 0.05 eV lower.", "0": "It found no state more than 0.05 eV lower.", "−1": "It found no state more than 0.05 eV lower.", "−2": "It found no state more than 0.05 eV lower."}}, "g0w0": {"method": "Our DFT code ran G₀W₀ from r²SCAN, without spin–orbit coupling, on the host's own cell, with a k-mesh of 4×4×4, and on the defect's closed shells, with the supercell's 54 sites and one k-point. A closed shell's quasiparticle gives the level with the atoms held, and our own code corrects that for the cell's size, taking its charge as a point. VASP's energy of the relaxation that follows is added where an electron leaves, and subtracted where one arrives. A level that takes several electrons at once is the mean of its steps. These levels weren't converged in the cell's size or checked against measurements, and a d or f level can depend strongly on the functional from which G₀W₀ starts.", "host's_gap_eV": 1.18, "levels": {"(+1/0)": {"r²SCAN's_level_as_percent_of_HSE06's_gap": 37, "G₀W₀'s_level_above_its_valence_band_eV": 0.47, "as_percent_of_its_gap": 40, "steps": [{"from_charge": 1, "to_charge": 0, "G₀W₀'s_level_with_the_atoms_held_eV": 0.43, "r²SCAN's_relaxation_energy_eV": 0.09, "change_in_a_larger_supercell_eV": 0.13}]}, "(0/−1)": {"r²SCAN's_level_as_percent_of_HSE06's_gap": 69, "G₀W₀'s_level_above_its_valence_band_eV": 0.82, "as_percent_of_its_gap": 70, "steps": [{"from_charge": -1, "to_charge": 0, "G₀W₀'s_level_with_the_atoms_held_eV": 0.65, "r²SCAN's_relaxation_energy_eV": 0.07, "change_in_a_larger_supercell_eV": 0.1}]}}}}, "HSE06": {"method": {"name": "HSE06 supercell at one k-point, with the atoms relaxed from where r²SCAN left them after a search in PBEsol, and corrected for its size, with r²SCAN's changes of energy in a larger supercell of 128 atoms at four k-points", "program": "Our DFT code, after the semilocal runs in VASP 6.6.1, with our own scripts for the search, the relaxations and the size correction", "known_error": "As it's run here, against 18 measured levels of s and p elements on a site (13 in Si or Ge), this method was 0.08 eV off on average, or 9% of the gap (36% at worst), and mostly too high, where guessing mid-gap is 32% off. That passed our mark. The tests of the method as it's run here weren't blind: the calculation, and our rules for which values count, were refined after results on those cases had been seen, though nothing was fitted to them."}, "values": {"host_band_gap_eV": 1.09, "stable_charges": [1, 0, -1], "further_charges_may_be_stable": true, "transition_levels": [{"charges": "+1/0", "above_valence_band_eV": 0.38, "below_conduction_band_eV": 0.71}, {"charges": "0/-1", "above_valence_band_eV": 0.74, "below_conduction_band_eV": 0.36}], "capture_of_a_carrier": {"check_of_the_relaxation_energy": {"method": "r²SCAN in VASP, on its own structures, corrected for each cell's size", "in_the_first_supercell_at_one_k_point_eV": 0.09, "in_128_atoms_with_four_k_points_eV": 0.06}, "charge_before": 1, "captures": "electron", "zero_phonon_line_eV": 0.71, "relaxation_energy_eV": 0.07, "mean_phonon_energy_meV": null, "huang_rhys_factor": null, "classical_barrier_to_nonradiative_capture_eV": null, "emission_peak_if_radiative_eV": 0.64, "emission_width_at_300_K_eV": 0.14}}}, "DD-RSH-CAM": {"method": {"name": "DD-RSH-CAM supercell at one k-point, with the atoms relaxed from where r²SCAN left them after a search in PBEsol, and corrected for its size, with r²SCAN's changes of energy in a larger supercell of 128 atoms at four k-points", "program": "Our DFT code, after the semilocal runs in VASP 6.6.1, with our own scripts for the search, the relaxations and the size correction", "known_error": "As it's run here, against 16 measured levels of s and p elements on a site (13 in Si or Ge), this method was 0.10 eV off on average, or 10% of the gap (42% at worst), and mostly too high, where guessing mid-gap is 31% off. That passed our mark. It gave no value for 2 more. The tests of the method as it's run here weren't blind: the calculation, and our rules for which values count, were refined after results on those cases had been seen, though nothing was fitted to them."}, "values": {"host_band_gap_eV": 1.01, "stable_charges": [1, 0, -1], "further_charges_may_be_stable": true, "transition_levels": [{"charges": "+1/0", "above_valence_band_eV": 0.36, "below_conduction_band_eV": 0.65}, {"charges": "0/-1", "above_valence_band_eV": 0.68, "below_conduction_band_eV": 0.32}], "capture_of_a_carrier": {"check_of_the_relaxation_energy": {"method": "r²SCAN in VASP, on its own structures, corrected for each cell's size", "in_the_first_supercell_at_one_k_point_eV": 0.09, "in_128_atoms_with_four_k_points_eV": 0.06}, "charge_before": 1, "captures": "electron", "zero_phonon_line_eV": 0.65, "relaxation_energy_eV": 0.06, "mean_phonon_energy_meV": null, "huang_rhys_factor": null, "classical_barrier_to_nonradiative_capture_eV": null, "emission_peak_if_radiative_eV": 0.59, "emission_width_at_300_K_eV": 0.13}}}}, "agreement": "The functionals r²SCAN, HSE06 and DD-RSH-CAM agree that this defect can turn positive (a donor level) or negative (an acceptor level), and that it is stable at a charge of +1, 0 and −1. A level counts here however deep it is, and needn't dope the crystal. Further charges may be stable in each. Of the levels that can be compared, (0/−1) differs most: r²SCAN, HSE06 and DD-RSH-CAM put it 70%, 68% and 67% of the way up their gaps, and differ by 3% of the gap. These results aren't independent: the hybrids start from r²SCAN's structures and spins, or from each other's, and try no other charge, and r²SCAN takes HSE06's band edges.", "formation_energy_from_the_elements_in_mid_gap": {"about": "The guest comes from its element at 0 K, and any atom that it replaces returns to its own, so no compound limits their chemical potentials. The Fermi level is in the middle of HSE06's gap, and each method has its own lowest charge there. The elements have r²SCAN's structures and magnetic orders in each method, but for weak moments and moves worth under 0.05 eV, and any change that r²SCAN found in a larger supercell is added in each. Unless it's noted otherwise, the r²SCAN and rev-vdW-DF2 values are VASP's, shifted by our DFT code's difference from it on single points in r²SCAN. The HSE06 value comes from the same code and supercells as its levels, with no dispersion forces. The rev-vdW-DF2 value comes from single points in VASP on r²SCAN's structures and spins, at each charge within 0.5 eV of the lowest in r²SCAN. HSE06's and rev-vdW-DF2's formation energies haven't been checked against measurements.", "r²SCAN": {"program": "VASP, shifted towards our DFT code", "charge": 0, "energy_eV": 3.93}, "HSE06": {"program": "our DFT code", "charge": 0, "energy_eV": 4.31, "by_charge_with_fermi_level_at_valence_band_top_eV": {"+1": 3.93, "0": 4.31, "−1": 5.05}}, "rev-vdW-DF2": {"program": "VASP, shifted towards our DFT code", "charge": 0, "energy_eV": 3.32}, "agreement": {"on_the_sign": "they agree", "spread_eV": 0.99, "spread_as_percent_of_the_mean_size": 26}}, "explaining_quantities": {"about": "These are for the first supercell, and the charges that came out stable, except those whose energy is only an estimate. Each functional relaxes from the last one's structure, and stops once it's predicted to gain under 8 meV more (16 in r²SCAN, after its first step), so distances may be a few hundredths of an Å off its own minimum, or still the last one's. One k-point can split bonds that should be equal, by as much as 6% for a soft centre in a narrow gap, and so a splitting of that size doesn't show a real distortion. A guest's move off its site may be false too. Orbitals are Kohn–Sham ones at the supercell's one k-point, which misses the band edges, and count from that functional's own valence-band top with no correction for the cell's charge, so they aren't transition levels. The nearest atoms needn't all be bonded.", "host_band_edges_on_r²SCAN's_structure_with_the_mean_potentials_aligned": {"r²SCAN": {"valence_band_top_eV": 0.0, "conduction_band_bottom_eV": 0.78}, "HSE06": {"valence_band_top_eV": -0.21, "conduction_band_bottom_eV": 0.89}}, "host_static_permittivity_in_r²SCAN_principal_values": [13.0, 13.0, 13.0], "r²SCAN": {"moments_and_shares": "within VASP's atomic spheres", "nearest_atoms_of_the_replaced_atom_Å": {"Ge": [2.4, 2.4, 2.41, 2.4]}, "by_charge": {"+1": {"nearest_atoms_Å": {"Ge": [2.74, 2.74, 3.08, 3.11, 3.42], "Si": [3.26, 3.26, 3.29, 3.3]}, "guest_off_its_site_Å": 1.29, "largest_move_of_a_host_atom_Å": 0.84, "the_cell's_moment_μB": 0, "highest_filled_orbital": {"eV": -0.36, "percent_on_the_guest": 0}, "lowest_empty_orbital": {"eV": 0.27, "percent_on_the_guest": 7}}, "0": {"nearest_atoms_Å": {"Ge": [2.76, 2.76, 3.05, 3.06, 3.37, 3.38], "Si": [3.24, 3.25, 3.27, 3.28]}, "guest_off_its_site_Å": 1.34, "largest_move_of_a_host_atom_Å": 0.91, "the_cell's_moment_μB": 1, "moment_on_the_guest_μB": 0.04, "highest_filled_orbital": {"eV": 0.11, "percent_on_the_guest": 6}, "lowest_empty_orbital": {"eV": 0.43, "percent_on_the_guest": 8}}, "-1": {"nearest_atoms_Å": {"Ge": [2.77, 2.8, 3.01, 3.02, 3.36, 3.38], "Si": [3.21, 3.22, 3.28, 3.29]}, "guest_off_its_site_Å": 1.34, "largest_move_of_a_host_atom_Å": 0.99, "the_cell's_moment_μB": 0, "highest_filled_orbital": {"eV": 0.26, "percent_on_the_guest": 7}, "lowest_empty_orbital": {"eV": 1.0, "percent_on_the_guest": 3}}, "-2": {"is_settled": false, "nearest_atoms_Å": {"Ge": [2.95, 2.95, 3.04, 3.04, 3.39, 3.4], "Si": [3.23, 3.24, 3.24, 3.25]}, "guest_off_its_site_Å": 1.37, "largest_move_of_a_host_atom_Å": 1.11, "the_cell's_moment_μB": 1, "moment_on_the_guest_μB": 0.01, "highest_filled_orbital": {"eV": 0.6, "percent_on_the_guest": 2}, "lowest_empty_orbital": {"eV": 0.98, "percent_on_the_guest": 2}}}}, "HSE06": {"moments_and_shares": "Hirshfeld's and Voronoi's, in our DFT code", "nearest_atoms_of_the_replaced_atom_Å": {"Ge": [2.4, 2.4, 2.41, 2.4]}, "by_charge": {"+1": {"nearest_atoms_Å": {"Ge": [2.74, 2.75, 3.06, 3.1], "Si": [3.27, 3.27, 3.3, 3.3]}, "guest_off_its_site_Å": 1.26, "largest_move_of_a_host_atom_Å": 0.83, "the_cell's_moment_μB": 0, "highest_filled_orbital": {"eV": -0.42, "percent_on_the_guest": 4}, "lowest_empty_orbital": {"eV": 0.56, "percent_on_the_guest": 5}}, "0": {"nearest_atoms_Å": {"Ge": [2.76, 2.76, 3.03, 3.04, 3.39, 3.4], "Si": [3.25, 3.25, 3.28, 3.28]}, "guest_off_its_site_Å": 1.31, "largest_move_of_a_host_atom_Å": 0.89, "the_cell's_moment_μB": 1, "moment_on_the_guest_μB": 0.06, "highest_filled_orbital": {"eV": 0.14, "percent_on_the_guest": 5}, "lowest_empty_orbital": {"eV": 0.71, "percent_on_the_guest": 5}}, "-1": {"nearest_atoms_Å": {"Ge": [2.77, 2.8, 3.01, 3.01, 3.36, 3.37], "Si": [3.21, 3.22, 3.29, 3.3]}, "guest_off_its_site_Å": 1.34, "largest_move_of_a_host_atom_Å": 1.0, "the_cell's_moment_μB": 0, "highest_filled_orbital": {"eV": 0.33, "percent_on_the_guest": 5}, "lowest_empty_orbital": {"eV": 1.33, "percent_on_the_guest": 3}}, "-2": {"is_settled": false, "nearest_atoms_Å": {"Ge": [2.94, 2.95, 3.02, 3.02, 3.41, 3.41], "Si": [3.24, 3.24, 3.25, 3.25]}, "guest_off_its_site_Å": 1.35, "largest_move_of_a_host_atom_Å": 1.1, "the_cell's_moment_μB": 1, "moment_on_the_guest_μB": 0.02, "highest_filled_orbital": {"eV": 0.66, "percent_on_the_guest": 2}, "lowest_empty_orbital": {"eV": 1.27, "percent_on_the_guest": 2}}}}, "DD-RSH-CAM": {"moments_and_shares": "Hirshfeld's and Voronoi's, in our DFT code", "nearest_atoms_of_the_replaced_atom_Å": {"Ge": [2.4, 2.4, 2.41, 2.4]}, "by_charge": {"+1": {"nearest_atoms_Å": {"Ge": [2.75, 2.75, 3.06, 3.09, 3.43], "Si": [3.27, 3.27, 3.29, 3.29]}, "guest_off_its_site_Å": 1.27, "largest_move_of_a_host_atom_Å": 0.84, "the_cell's_moment_μB": 0, "highest_filled_orbital": {"eV": -0.4, "percent_on_the_guest": 1}, "lowest_empty_orbital": {"eV": 0.54, "percent_on_the_guest": 5}}, "0": {"nearest_atoms_Å": {"Ge": [2.76, 2.76, 3.02, 3.03, 3.38, 3.39], "Si": [3.24, 3.25, 3.27, 3.27]}, "guest_off_its_site_Å": 1.33, "largest_move_of_a_host_atom_Å": 0.9, "the_cell's_moment_μB": 1, "moment_on_the_guest_μB": 0.06, "highest_filled_orbital": {"eV": 0.11, "percent_on_the_guest": 5}, "lowest_empty_orbital": {"eV": 0.67, "percent_on_the_guest": 5}}, "-1": {"nearest_atoms_Å": {"Ge": [2.78, 2.8, 3.01, 3.01, 3.34, 3.36], "Si": [3.2, 3.21, 3.28, 3.29]}, "guest_off_its_site_Å": 1.36, "largest_move_of_a_host_atom_Å": 1.01, "the_cell's_moment_μB": 0, "highest_filled_orbital": {"eV": 0.26, "percent_on_the_guest": 5}, "lowest_empty_orbital": {"eV": 1.28, "percent_on_the_guest": 2}}, "-2": {"is_settled": false, "nearest_atoms_Å": {"Ge": [2.95, 2.95, 3.02, 3.02, 3.39, 3.39], "Si": [3.23, 3.23, 3.24, 3.24]}, "guest_off_its_site_Å": 1.38, "largest_move_of_a_host_atom_Å": 1.11, "the_cell's_moment_μB": 1, "moment_on_the_guest_μB": 0.02, "highest_filled_orbital": {"eV": 0.6, "percent_on_the_guest": 2}, "lowest_empty_orbital": {"eV": 1.21, "percent_on_the_guest": 2}}}}}, "structure": {"host": {"relaxed_in": "r²SCAN", "relaxed_by": "our DFT code", "cell": {"a": 5.547}, "sites": [["Ge", "4a", 0, 0, 0], ["Si", "4c", 0.25, 0.25, 0.25]], "starting_structure": "a calculated one from the Materials Project"}, "defect_in_r²SCAN": {"supercell_vectors_Å": [[-8.32, 0.0, 8.32], [0.0, 8.32, 8.32], [-8.32, 8.32, 0.0]], "the_16_nearest_atoms_from_the_guest_by_charge_Å": {"+1": [["Ge", -1.93, 0.49, 1.89], ["Ge", 1.89, 0.49, -1.93], ["Ge", 1.12, -2.64, 1.12], ["Ge", -1.16, -2.64, -1.17], ["Si", -0.03, 1.54, 2.87], ["Si", 2.88, 1.54, -0.03], ["Si", -2.9, 1.56, 0.0], ["Si", 0.0, 1.56, -2.9], ["Ge", 1.35, 2.84, 1.34], ["Ge", -1.37, 2.85, -1.37], ["Si", 2.65, -1.38, 2.64], ["Si", -2.67, -1.37, -2.68], ["Si", -2.86, -1.39, 2.84], ["Si", 2.84, -1.39, -2.87], ["Si", -0.01, 4.27, -0.01], ["Ge", 1.37, 0.04, 4.13]], "0": [["Ge", -1.94, 0.4, 1.92], ["Ge", 1.92, 0.47, -1.93], ["Ge", 1.09, -2.6, 1.15], ["Ge", -1.16, -2.6, -1.11], ["Si", 2.87, 1.5, 0.0], ["Si", -0.01, 1.51, -2.88], ["Si", -0.06, 1.49, 2.92], ["Si", -2.92, 1.49, 0.04], ["Ge", 1.33, 2.77, 1.39], ["Ge", -1.39, 2.78, -1.34], ["Si", 2.63, -1.44, 2.69], ["Si", -2.7, -1.44, -2.64], ["Si", -0.03, 4.21, 0.03], ["Si", 2.79, -1.48, -2.79], ["Si", -2.89, -1.45, 2.89], ["Ge", 4.11, -0.01, 1.42]], "-1": [["Ge", -1.95, 0.36, 1.93], ["Ge", 1.93, 0.51, -1.95], ["Ge", 1.07, -2.56, 1.17], ["Ge", -1.19, -2.55, -1.08], ["Si", 2.84, 1.5, 0.02], ["Si", -0.04, 1.5, -2.85], ["Si", -0.1, 1.47, 2.93], ["Si", -2.95, 1.47, 0.07], ["Ge", 1.3, 2.75, 1.42], ["Ge", -1.44, 2.75, -1.32], ["Si", 2.61, -1.46, 2.72], ["Si", -2.74, -1.47, -2.62], ["Si", 2.72, -1.5, -2.73], ["Si", -0.07, 4.19, 0.05], ["Ge", 4.06, -0.01, 1.45], ["Ge", -1.46, -0.01, -4.08]], "-2, not settled": [["Ge", 2.03, 0.6, -2.05], ["Ge", -2.04, 0.61, 2.04], ["Ge", 1.11, -2.6, 1.11], ["Ge", -1.12, -2.59, -1.13], ["Si", 0.01, 1.49, 2.87], ["Si", -2.88, 1.48, -0.02], ["Si", 2.88, 1.49, 0.0], ["Si", -0.01, 1.48, -2.89], ["Ge", 1.39, 2.77, 1.38], ["Ge", -1.39, 2.77, -1.4], ["Si", 2.67, -1.48, 2.66], ["Si", -2.68, -1.49, -2.69], ["Si", -2.76, -1.48, 2.74], ["Si", 0.0, 4.17, -0.01], ["Si", 2.75, -1.48, -2.77], ["Ge", 1.39, -0.03, 4.12]]}}}, "notes": {"on all the methods": ["Charges from +1 to −3 were calculated, in a supercell of 54 atoms whose images lie 11.8 Å apart. There, at one mean-value k-point, away from Γ, VASP relaxed 70 defect structures with PBEsol, and then, with r²SCAN, the best at each charge that the defect held. A relaxation stops, often at its first step in the second functional, once it is predicted to gain under 4 meV more in the first or 8 meV in the second (16 after its first step), and that gain is counted. One that runs out of steps may have up to 50 meV left. The size correction (after Kumagai and Oba) uses a static permittivity of 13.0. Of the structures in PBEsol, 48 began from random distortions, at charges of +1, 0, −1 and −2. Where PBEsol left other forms near the best there, the lowest few were relaxed in r²SCAN too. Last, four in PBEsol began from the best structure of a nearby charge. That stage found no clearly lower state that is counted. Since the first supercell's size can decide between close structures, six more of them, at charges of +1, 0 and −2, were relaxed in r²SCAN in a larger one too. No clearly lower state came of that.", "This K has no valence electron left to give once the defect's charge is −3, so at −1 and +1 the further holes are on the host's atoms.", "At a charge of +1, 0 and −1 the larger supercell changed the energy by far more than is usual, so the two cells may have relaxed to different structures, and the energies and levels there are less sure.", "Only the nearest neighbours are listed, so longer bonds may be left out.", "Every value leaves out spin–orbit coupling, which in r²SCAN narrows the host's gap by 0.06 eV (7%).", "The host was relaxed with its symmetry kept. On a coarser k-mesh that both codes took, VASP's gap with the supercell's PAW files differs from our DFT code's in HSE06 by +0.009 eV (+0.9%), and in DD-RSH-CAM by +0.058 eV (+5.8%). The conduction-band bottom is set by our DFT code's gap, so depths below it from VASP's cells would change by as much against VASP's own.", "DD-RSH-CAM's share of exact exchange comes from the electronic permittivity in r²SCAN, and wasn't made self-consistent. Fitted to the screening in the random-phase approximation on r²SCAN's bands, its inverse range is 1.22 Å⁻¹.", "The search can still miss a lower structure. In 91 settled defects of a random sample, twelve further random starting structures at each charge that they held lowered the least energy at some Fermi level by over 0.1 eV in 11, in r²SCAN's first supercell. The median of those falls was 0.4 eV (17% of the gap), and the largest 1.9 eV. Counting unstable charges too, 27 of 424 states fell by over 0.1 eV. This record's values include no such further random structures.", "To scale any error here, 0.1 eV is 9.1% of this crystal's gap in HSE06. The tests and other runs of ours that the methods' notes cite mostly used earlier builds of the programs."], "on r²SCAN": ["Aligned by the mean electrostatic potential, HSE06's valence-band top lies 0.21 eV below r²SCAN's, and its conduction-band bottom 0.11 eV above r²SCAN's, whose gap is 0.78 eV with the supercell's settings. Unless it is said below, a deep level stays put while those edges move, so its depth changes by that edge's shift.", "With r²SCAN, VASP also relaxed the states that are stable or nearly so in a larger supercell, of 128 atoms whose images lie 15.7 Å apart, and corrected them likewise. That changed their energies by +0.50 eV at +1, +0.63 eV at 0, +0.73 eV at −1 and +0.35 eV at −2. In that cell they and the perfect crystal were last relaxed with four k-points in place of one, which by itself changed their energies by up to 0.38 eV. The results include those changes, while the structures and the relaxation that follows a capture are the first cell's. Any other charge takes the change of the nearest one that was repeated. Counting from the valence-band top, the first cell alone gave (+1/0) at 0.27 eV; (0/−1) at 0.65 eV. Not all of that is settled. A still larger cell might move (+1/0), (0/−1), (−1/−2) and the formation energy by up to as much again, either way.", "At a charge of −2, with one unpaired electron and 43% of the atoms' spin on two Ge, it has 6 Ge at 2.95 to 3.40 Å and 4 Si at 3.24 Å, where Si had 4 Ge at 2.40 Å, and lies 1.4 Å off the site, and 2 Ge atoms have moved 1.1 Å away from the defect's site. At a charge of −1, it has 6 Ge at 2.77 to 3.38 Å and 4 Si at 3.21 to 3.29 Å, where Si had 4 Ge at 2.40 Å, and lies 1.3 Å off the site, and 2 Ge atoms have moved 0.8 to 1.0 Å away from the defect's site. At a charge of 0, with one unpaired electron and 59% of the atoms' spin on four Ge, it has 4 Ge at 2.76 to 3.06 Å and 4 Si at 3.24 to 3.28 Å, where Si had 4 Ge at 2.40 Å, and lies 1.3 Å off the site, and 2 Ge atoms have moved 0.8 to 0.9 Å away from the defect's site. At a charge of +1, it has 4 Ge at 2.74 to 3.11 Å and 4 Si at 3.26 to 3.30 Å, where Si had 4 Ge at 2.40 Å, and lies 1.3 Å off the site, and 2 Ge atoms have moved 0.8 Å away from the defect's site.", "At a charge of −3 it or the atoms near it can rearrange, but the best such structure that was found misses being stable by 0.42 eV where it comes nearest: it has 4 Ge at 2.77 to 2.95 Å and 3 Si at 2.99 to 3.32 Å, where Si had 4 Ge at 2.40 Å, and lies 1.3 Å off the site, and one Ge atom has moved 1.6 Å away from the defect's site, and two Ge have formed a bond of 2.84 Å.", "These energies put the crystal 14 meV per atom above its competing phases of other formulas, which is within the functional's error, so it is taken as level with them, which narrows the chemical potentials' range or fixes them.", "At a charge of +1 the defect can capture an electron from the conduction-band bottom, which frees 0.69 eV. The atoms then move, by 1.7 amu^½ Å in mass-weighted distance, and give 0.09 eV to phonons, so the emission peaks at 0.60 eV. By the forces that set off that motion, the phonons' mean energy is 32 meV, and so the Huang–Rhys factor is 2.9. That makes the band 0.13 eV wide at half its height in the cold, and 0.17 eV at 300 K. The two states' parabolas cross 0.97 eV up, which is the classical barrier to capture without light. Any error in HSE06's gap passes into these energies. Stiff modes rule the phonons' mean energy, so the Huang–Rhys factor is a lower bound. In our tests of an earlier version of this method in GaN, emission peaks were 0.15 to 0.9 eV too low, or 4 to 26% of its gap.", "At a charge of −2 the last electron lies on the host, is repelled by the defect, and is bound by less than the conduction-band bottom moves from r²SCAN to HSE06, so that charge isn't counted. Whether a charge more negative than −1 is stable isn't known, since that turns on an energy that this method can't give.", "These numbers aren't settled, and are only for information. With the Fermi level at the valence-band top, the formation energy came out at 6.25 eV at a charge of −2 and 7.77 eV at −3. Counted from the valence-band top, the runs put the level (−1/−2) at 0.99 eV.", "The supercell's shape and volume were held, and the strain around this K reaches its images, so the formation energies may be too high or too low.", "The chemical potentials rest on energies at 0 K in r²SCAN, by our DFT code, of the elements, the host and any competing phases, each relaxed within its symmetry and searched for lower magnetic states in small cells. Those phases were picked from lists of known and predicted crystals by earlier calculations and learned potentials' estimates, so one may have been missed. Unmeasured cells that seem to be only the host with a little of the guest weren't counted."], "on HSE06": ["Our DFT code then relaxed the perfect cell and six of the defect's structures in HSE06, on the same lattice. The perfect cell's atoms hardly moved. The valence-band top is the perfect cell's highest level, moved by HSE06's step from its k-point to the true top, and the gap of 1.1 eV is HSE06's by our DFT code.", "A charge of −2 isn't counted, since in r²SCAN the last carrier at −2 lies on the host, and is repelled by the defect.", "At each structure's end our DFT code searched for a lower electronic state, with the net spin free. The atoms were held in that search, so it can miss a state that is lower only once they have moved. For the states that count it found none more than 0.03 eV lower.", "With r²SCAN, VASP also relaxed the states that are stable or nearly so in a larger supercell, of 128 atoms whose images lie 15.7 Å apart, and corrected them likewise. That changed their energies by +0.50 eV at +1, +0.63 eV at 0, +0.73 eV at −1 and +0.35 eV at −2. In that cell they and the perfect crystal were last relaxed with four k-points in place of one, which by itself changed their energies by up to 0.38 eV. HSE06 wasn't run in that cell, and its energies at those charges are given the same changes. A still larger cell might move a level by up to as much again, either way. Any other charge takes the change of the nearest one that was repeated.", "As the Fermi level rises through the gap, the defect's charge seems to go from +1 to 0, then −1, then −2. (+1/0) lies 0.38 eV above the valence-band top and 0.71 eV below the conduction-band bottom. (0/−1) lies 0.74 eV above the valence-band top and 0.36 eV below the conduction-band bottom. (−1/−2) isn't settled, and came out 0.95 eV above the valence-band top and 0.14 eV below the conduction-band bottom.", "Counting from the valence-band top, the study from r²SCAN's energies, in the same gap, has (+1/0) at 0.40 eV; (0/−1) at 0.75 eV; (−1/−2) at 0.99 eV. Not all of that study's levels are settled.", "At a charge of −2, with one unpaired electron and 33% of the atoms' spin on two Ge, it has 6 Ge at 2.94 to 3.41 Å and 4 Si at 3.24 Å, where Si had 4 Ge at 2.40 Å, and lies 1.4 Å off the site, and 2 Ge atoms have moved 1.1 Å away from the defect's site. At a charge of −1, it has 6 Ge at 2.77 to 3.37 Å and 4 Si at 3.21 to 3.30 Å, where Si had 4 Ge at 2.40 Å, and lies 1.3 Å off the site, and 2 Ge atoms have moved 0.8 to 1.0 Å away from the defect's site. At a charge of 0, with one unpaired electron and 44% of the atoms' spin on three Ge, it has 4 Ge at 2.76 to 3.04 Å and 4 Si at 3.25 to 3.28 Å, where Si had 4 Ge at 2.40 Å, and lies 1.3 Å off the site, and 2 Ge atoms have moved 0.8 to 0.9 Å away from the defect's site. At a charge of +1, it has 4 Ge at 2.74 to 3.10 Å and 4 Si at 3.27 to 3.30 Å, where Si had 4 Ge at 2.40 Å, and lies 1.3 Å off the site, and 2 Ge atoms have moved 0.8 Å away from the defect's site.", "At a charge of −3 it can rearrange, but the best such structure that was found misses being stable by 0.35 eV where it comes nearest: it has 4 Ge at 2.77 to 2.95 Å and 3 Si at 2.99 to 3.30 Å, where Si had 4 Ge at 2.40 Å, and lies 1.3 Å off the site, and one Ge atom has moved 1.6 Å away from the defect's site, and two Ge have formed a bond of 2.84 Å.", "The defect's own relaxation in HSE06 gained 0.01 eV at +1, 0.01 eV at 0, 0.01 eV at −1, 0.01 eV at −2 and 0.01 eV at −3.", "At a charge of +1 the defect can capture an electron from the conduction-band bottom, which frees 0.71 eV. The atoms then move, by 1.7 amu^½ Å in mass-weighted distance, and give 0.07 eV to phonons, so the emission peaks at 0.64 eV. They relax too little within the cell for the phonons' energy to be told from noise, but by a classical estimate the band is 0.14 eV wide at half its height at 300 K. As it came, that energy is 33 meV, for a Huang–Rhys factor of 2.1, which is only for information. The two states' parabolas cross 1.6 eV up, which is the classical barrier to capture without light. Any error in HSE06's gap passes into these energies. With so little relaxation the barrier can't be told from noise either. This hybrid's light, as it's calculated here, wasn't checked against measurement.", "That near the conduction-band bottom, and at so high a charge, (−1/−2) may not lie in the gap at all, given the error of the correction for the cell's size."], "on DD-RSH-CAM": ["Our DFT code then relaxed the perfect cell and six of the defect's structures in DD-RSH-CAM, on the same lattice. The perfect cell's atoms hardly moved. The valence-band top is the perfect cell's highest level, moved by DD-RSH-CAM's step from its k-point to the true top, and the gap of 1.0 eV is DD-RSH-CAM's by our DFT code. DD-RSH-CAM's share of exact exchange falls from 100% at short range to 8% at long range, which is the inverse of the crystal's electronic permittivity, and is half way between at 0.4 Å.", "A charge of −2 isn't counted, since in r²SCAN the last carrier at −2 lies on the host, and is repelled by the defect.", "At each structure's end our DFT code searched for a lower electronic state, with the net spin free. The atoms were held in that search, so it can miss a state that is lower only once they have moved. For the states that count it found none more than 0.03 eV lower.", "With r²SCAN, VASP also relaxed the states that are stable or nearly so in a larger supercell, of 128 atoms whose images lie 15.7 Å apart, and corrected them likewise. That changed their energies by +0.50 eV at +1, +0.63 eV at 0, +0.73 eV at −1 and +0.35 eV at −2. In that cell they and the perfect crystal were last relaxed with four k-points in place of one, which by itself changed their energies by up to 0.38 eV. DD-RSH-CAM wasn't run in that cell, and its energies at those charges are given the same changes. A still larger cell might move a level by up to as much again, either way. Any other charge takes the change of the nearest one that was repeated.", "As the Fermi level rises through the gap, the defect's charge seems to go from +1 to 0, then −1, then −2. (+1/0) lies 0.36 eV above the valence-band top and 0.65 eV below the conduction-band bottom. (0/−1) lies 0.68 eV above the valence-band top and 0.32 eV below the conduction-band bottom. (−1/−2) isn't settled, and came out 0.89 eV above the valence-band top and 0.12 eV below the conduction-band bottom.", "Counting from the valence-band top, the study from r²SCAN's energies, in HSE06's gap of 1.1 eV, has (+1/0) at 0.40 eV; (0/−1) at 0.75 eV; (−1/−2) at 0.99 eV. That puts (+1/0) 0.69 eV, (0/−1) 0.34 eV and (−1/−2) 0.10 eV below HSE06's conduction-band bottom. Not all of that study's levels are settled.", "At a charge of −2, with one unpaired electron and 38% of the atoms' spin on two Ge and one Si, it has 6 Ge at 2.95 to 3.39 Å and 4 Si at 3.23 Å, where Si had 4 Ge at 2.40 Å, and lies 1.4 Å off the site, and 2 Ge atoms have moved 1.1 Å away from the defect's site. At a charge of −1, it has 6 Ge at 2.78 to 3.36 Å and 4 Si at 3.20 to 3.29 Å, where Si had 4 Ge at 2.40 Å, and lies 1.4 Å off the site, and 2 Ge atoms have moved 0.8 to 1.0 Å away from the defect's site. At a charge of 0, with one unpaired electron and 41% of the atoms' spin on three Ge, it has 4 Ge at 2.76 to 3.03 Å and 4 Si at 3.24 to 3.27 Å, where Si had 4 Ge at 2.40 Å, and lies 1.3 Å off the site, and 2 Ge atoms have moved 0.8 to 0.9 Å away from the defect's site. At a charge of +1, it has 4 Ge at 2.75 to 3.09 Å and 4 Si at 3.28 Å, where Si had 4 Ge at 2.40 Å, and lies 1.3 Å off the site, and 2 Ge atoms have moved 0.8 Å away from the defect's site.", "At a charge of −3 it can rearrange, but the best such structure that was found misses being stable by 0.40 eV where it comes nearest: it has 4 Ge at 2.77 to 2.95 Å and 3 Si at 2.98 to 3.29 Å, where Si had 4 Ge at 2.40 Å, and lies 1.3 Å off the site, and one Ge atom has moved 1.6 Å away from the defect's site, and two Ge have formed a bond of 2.84 Å.", "The defect's own relaxation in DD-RSH-CAM gained 0.01 eV at +1, 0.01 eV at 0, 0.02 eV at −1, 0.02 eV at −2 and 0.02 eV at −3.", "At a charge of +1 the defect can capture an electron from the conduction-band bottom, which frees 0.65 eV. The atoms then move, by 1.7 amu^½ Å in mass-weighted distance, and give 0.06 eV to phonons, so the emission peaks at 0.59 eV. They relax too little within the cell for the phonons' energy to be told from noise, but by a classical estimate the band is 0.13 eV wide at half its height at 300 K. As it came, that energy is 32 meV, for a Huang–Rhys factor of 1.9, which is only for information. The two states' parabolas cross 1.4 eV up, which is the classical barrier to capture without light. Any error in DD-RSH-CAM's gap passes into these energies. With so little relaxation the barrier can't be told from noise either. This hybrid's light, as it's calculated here, wasn't checked against measurement.", "That near the conduction-band bottom, and at so high a charge, (−1/−2) may not lie in the gap at all, given the error of the correction for the cell's size."]}, "run_times": ["HSE06 single point, with a search for lower states, in our DFT code (54 atoms): 113 s on 8 vCPUs (AMD EPYC).", "HSE06 relaxation, with a search for lower states, in our DFT code (54 atoms): 66 s on 8 vCPUs (AMD EPYC).", "HSE06 band edges of the host in our DFT code (2 atoms): 5 s on 16 vCPUs (AMD EPYC).", "HSE06 relaxation, with a search for lower states, in our DFT code, 6 runs (54 atoms): 12 to 30 s each on one H200.", "DD-RSH-CAM single point, with a search for lower states, in our DFT code (54 atoms): 104 s on 8 vCPUs (AMD EPYC).", "DD-RSH-CAM relaxation, with a search for lower states, in our DFT code (54 atoms): 64 s on 8 vCPUs (AMD EPYC).", "DD-RSH-CAM band edges of the host in our DFT code (2 atoms): 7 s on 16 vCPUs (AMD EPYC).", "DD-RSH-CAM relaxation, with a search for lower states, in our DFT code, 5 runs (54 atoms): 25 to 31 s each on one H200.", "DD-RSH-CAM relaxation, with a search for lower states, in our DFT code (54 atoms): 50 s on one H100.", "HSE06 single point, with a search for lower states, in our DFT code (54 atoms): 11 s on one H200.", "DD-RSH-CAM single point, with a search for lower states, in our DFT code (54 atoms): 15 s on one H200.", "HSE06 single point of a reference in our DFT code, 2 runs (1 to 2 atoms): 7 to 9 s each on 8 vCPUs (AMD EPYC).", "r²SCAN single point, with a search for lower states, in our DFT code, 5 runs (54 atoms): 35 to 127 s each on 8 vCPUs (AMD EPYC, Intel Xeon).", "r²SCAN single point of a reference in our DFT code, 2 runs (1 to 2 atoms): 2 to 6 s each on 8 vCPUs (AMD EPYC).", "G₀W₀ of the host in our DFT code (2 atoms): 7 s on 16 vCPUs (AMD EPYC).", "G₀W₀ of a doped supercell in our DFT code, 2 runs (54 atoms): 72 to 87 s each on 16 vCPUs (Intel Xeon)."]}